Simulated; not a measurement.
{"formula": "Nb3RhN", "space_group": "Cmcm", "property": "orbital make-up of the electronic states", "method": {"name": "r²SCAN, with Löwdin's projections of the states", "program": "our DFT code", "known_error": "In our tests on 61 crystals, our DFT code and VASP agreed within 0.05 eV on a centre and 1 point on a share nine times in ten, but another choice of orbitals often changes a share by 10 to 60% of itself, and typically moves a centre by 0.1 eV, or by 0.3 for an early metal's d and 0.7 for a metal's p."}, "notes": ["Our DFT code projects the states on free atoms' orbitals, made orthogonal by Löwdin's method, and our own script averages over energy, so counts and shares are approximate.", "A shell's centre is the mean energy of the middle 80% of its filled states, over all its element's atoms, and its marks are the means around their 10% and 90% points. Its count includes its share of the bonds, so a formally empty shell has one too.", "What a shell has below the lowest energy that is counted, as in the 2s bands of N, O and F, is left out, so its count can be short.", "Energies are from the Fermi level, and states are counted down to −12 eV. A shell may have gaps between its marks, so its centre is a mean and needn't be a level. Weight in a distant band can pull a mark far out, and the centre too.", "Densities of states are of both spins, and are converged to about 5%, except beside narrow peaks and in dips. Those at the Fermi level are averaged over about 0.1 eV, so beside a steep edge they take in its tail.", "The rest of the states lies in shells that aren't named, such as most elements' outer s, or in no orbital, as between the atoms. Most metals' empty p shells aren't projected on, so their neighbours' counts and shares take in part of that weight."], "structure": {"cell": {"a": 3.105, "b": 10.936, "c": 8.601}, "sites": [["Nb", "4c", 0, 0.0407, 0.25], ["Nb", "8f", 0, 0.3702, 0.0476], ["Rh", "4c", 0, 0.7468, 0.25], ["N", "4a", 0, 0, 0]], "relaxed_in": "r²SCAN", "starting_structure": "a calculated one from the Alexandria database"}, "values": {"filled_shells": {"Nb 4d": {"electrons_per_atom": 3.9, "centre_eV": -2.82, "lower_mark_eV": -6.3, "upper_mark_eV": -0.5}, "Rh 4d": {"electrons_per_atom": 8.2, "centre_eV": -3.37, "lower_mark_eV": -4.4, "upper_mark_eV": -1.4}, "N 2p": {"electrons_per_atom": 4.0, "centre_eV": -6.28, "lower_mark_eV": -7.2, "upper_mark_eV": -3.7}}, "states_at_the_fermi_level_per_eV_per_atom": 0.76, "mean_states_per_eV_per_atom_in_ranges_from_the_fermi_level": {"−1.5 to 0 eV": 0.67, "−0.3 to 0 eV": 0.67, "0 to 0.3 eV": 0.81, "0 to 1.5 eV": 0.78}, "shares_at_the_fermi_level_percent": {"Nb 4d": 73, "Rh 4d": 18, "N 2p": 2, "the rest": 8}, "states_at_the_fermi_level_per_eV_per_atom_of_its_element": {"Nb 4d": 0.92, "Rh 4d": 0.69, "N 2p": 0.074}}, "ground_state": {"method": "r²SCAN", "program": "our DFT code", "energy_above_hull_meV_per_atom": 74, "magnetic_order": "none"}, "notes_on_the_results": {"notes": ["Within 1.5 eV of the Fermi level the density of states, per eV and atom and averaged over about 0.1 eV, is highest (0.96) at +1.20 eV. Within 1.5 eV of the Fermi level it is lowest (0.50) at −0.85 eV."]}, "run_times": {"this_property": ["Our DFT code, r²SCAN single point with density of states (10 atoms, 576 k-points, 3,872-point k-mesh for the density of states): 39 s on 16 vCPUs (AMD EPYC)."]}}